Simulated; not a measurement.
{"formula": "Sc6ZrSe8", "space_group": "Fm-3m", "property": "magnetic moments under pressure", "method": {"name": "r²SCAN, from cells of slightly less and more volume with the shape and atoms relaxed, at 0 K", "program": "dft", "known_error": "In our tests of r²SCAN on three strongly magnetic metals, the net moment's fall with pressure was within 12% of the measured one in two of them, but three times too small in YFe₂, and in 29 crystals whose d ln m/d ln V was 1 or more, another meta-GGA found no magnetic order in half, and typically differed by a factor of two in the rest."}, "caution": "The crystal's structure or ground state is in some doubt; see the notes after the results.", "values": {"log_moment_slope_with_log_volume": null, "hydrostatic_bulk_modulus_GPa": null}, "structure": {"cell": {"a": 10.856}, "sites": [["Sc", "24d", 0, 0.25, 0.25], ["Zr", "4a", 0, 0, 0], ["Se", "8c", 0.25, 0.25, 0.25], ["Se", "24e", 0.2549, 0, 0]], "relaxed_in": "r²SCAN", "starting_structure": "a calculated one from the Alexandria database"}, "ground_state": {"method": "r²SCAN", "program": "dft", "energy_above_hull_meV_per_atom": 47, "magnetic_order": "antiferromagnetic"}, "notes_on_the_results": {"notes": ["The moments end in another state, even with no strain, so the numbers that follow may be far off, and don't count as results. With 2% less and more volume (steps of 0.02 in ln V), and the shape and atoms relaxed, in the same magnetic order, the pressure changes by +1.64 and −1.50 GPa, which is a bulk modulus of 78.7 GPa. The moments are too weak for a slope, at 0.035 μB per atom. From the squeezed cell to the stretched one, the integral of the spin density's size is 0.026, 0.035 and 0.043 μB per atom.", "The remaining notes are on the crystal's structure and ground state.", "Only some starts reach its moments, and DFT often gives such a metal moments that the real one lacks, so this one's may not be real."]}, "run_times": {"this_property": ["r²SCAN relaxation in a fixed cell, 9 runs (30 atoms, 150 k-points, spin-polarised): from 53 s (1 step) to 3.2 min (3 steps) on 16 vCPUs (Intel Xeon), summing to 17 min."]}}